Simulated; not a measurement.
{"film": "amorphous In–Ga–Zn oxide (In:Ga:Zn = 1:2:1)", "defect": "one added H", "method": "Plane-wave PAW DFT in VASP 6.6.1, with the potentials In_d, Ga_d_GW, Zn, O and H, at 450 eV, in a periodic amorphous cell of about 72 metal atoms, made self-consistent at the one k-point (¼, ¼, ¼). Each run begins with a rough one in PBEsol, which in a charged cell gives a BRMIX warning, as it starts from neutral atoms. Every run is a single point at a structure that r²SCAN relaxed in our DFT code, in a cell that a learned potential had quenched. A defect's structure is a minimum from a search about one site. It needn't be the lowest there, nor its charge the stable one. The cell has one defect for about 100 O, and a uniform background cancels any charge. Its O are matched to the perfect film's by the least movement, which also names any vacant site, and a distance from the defect is from the nearest of that site and its H. r²SCAN and LAK are meta-GGAs, and HSE06 is a screened hybrid. A quadrupole coupling, as NMR sees it, is C_Q = eQV_zz/h, where V_zz is the largest principal value in size of the electric field gradient at the nucleus, with the atoms at rest and no spin. η is that tensor's asymmetry, from 0 to 1, and near 1 the sign of C_Q means little. Q is 2.85783 for ²H, −25.58 for ¹⁷O, 772 for ¹¹⁵In, 107 for ⁷¹Ga and 122 for ⁶⁷Zn, in mb (Pyykkö, Mol. Phys. 116, 1328, 2018), the last good to 8%. The cores are frozen, so their polarisation is left out. The atoms described are any H, any hydroxyl's O, the nearest metal to any H on metal and, where electrons are trapped, the nearby metal or pair of metals whose spheres gain most s electrons in r²SCAN. Beside an H, those must also match the metals that hold the electrons in our DFT code. If that leaves no O or no metal, the most changed one is added, which is that within 4 Å whose 1s level the defect moves most, up or down. In, Ga and Zn count as bonded to O within 2.65, 2.35 and 2.5 Å, and to H within 2.45, 2.2 and 2.25, and H to O within 1.3.", "film's_making": "The film is modelled by 8 cubic, periodic and stoichiometric cells of 171 atoms, with no surface and no hydrogen of their own. A learned potential cooled each from a melt, at 10 K/ps from 1,900 to 700 K, at no pressure. r²SCAN relaxed the cells to zero pressure, though a cube keeps a shear stress of about 1 GPa, and aged them: it put a vacancy (neutral, and +2) or a proton at each O, or a hydride beside each metal atom, relaxed, undid that and relaxed again, and kept any form that was over 0.04 eV lower with no O–O or metal–metal bond. A wider search can still find lower ones. A sputtered or ALD film isn't made so, and its structure may differ.", "known_errors": "Against PySCF's r²SCAN with all electrons in 11 small molecules, the gradients at In, Ga and Zn were on average 10 to 12% too small with the usual potentials, and 2 to 4% with semicore ones, which free the next s and p shells. With either they were about 4% too small at O, and 3% too large at H. In four cells of amorphous InGaZnO₄, semicore potentials raised In's by 10%, Ga's by 9% and Zn's by 4%. No value here is corrected for that. In five defects' cells with the usual potentials, a cutoff of 600 eV or four k-points moved an element's in r²SCAN by under 1% on average. No larger cell was tried, and no second code has repeated a film.", "lab_check": "Against seven measured couplings of Zn, Ga and O in crystalline oxides and hydroxides, r²SCAN's median miss was 20%, which misses our bar of 15%, LAK's 20% and HSE06's 18%. r²SCAN's were 20 to 26% too small at three Ga, 43% at the one Zn, and up to 17% too large at three O. With semicore potentials, which we tried afterwards, its median miss was 18%. We found none at In or H, or in a film.", "series": "Quadrupole couplings: added H atoms in amorphous In–Ga–Zn oxide (In:Ga:Zn = 1:2:1)", "cell": {"name": "cell 5, site 157", "atoms_with_no_defect": "In18 Ga36 Zn18 O99", "side_Å": 13.03, "film's_density_g/cm³": 5.66}, "charge": "−1", "hydrogen_is": "a hydroxyl", "atoms_within_4_Å_of_the_defect_or_described_below,_by_their_numbers_in_this_cell,_xyz_in_Å": "H 171: 0.00 0.00 0.00; O 157: -0.51 -0.49 0.69; O 167: 0.34 0.68 -1.58; Zn 68: -1.96 0.92 0.73; O 154: 2.17 0.32 1.34; Ga 33: -1.17 -0.17 -2.32; In 13: 0.00 -2.65 0.18; In 2: 0.64 -0.46 2.58; In 7: 2.67 -0.40 -0.59; O 132: -2.36 0.85 -1.16; O 103: -0.65 -2.01 -1.94; O 149: 2.04 -2.31 0.01; Ga 24: 0.47 2.31 -2.34; O 145: -1.43 2.68 1.41; O 147: 0.67 -2.58 2.31; O 74: 0.20 1.52 3.24; O 131: 2.48 -1.08 -2.52; Zn 58: 0.44 3.05 2.08; O 166: -3.27 0.11 1.88; O 118: 3.27 1.73 -1.33; O 169: -1.90 -3.51 -0.07; Ga 47: -2.09 -0.37 -4.63", "about_this_form": ["Its H is bonded as at charge +1, and metals nearby trap the two further electrons. Except in Ga-rich films with no In, such forms nearly always lie over their site's form at +1 in HSE06, even with the Fermi level at the conduction edge.", "The film doesn't go back once this defect is undone, so its changes include a lasting rearrangement."], "nuclei": [{"nucleus": "²H of atom 171", "is": "a hydroxyl's H", "neighbours_(and_how_many_O_each_metal_has)": "nearest O at 0.989 and 1.75 Å; its O has Zn at 2.02 Å (4 O), In at 2.22 Å (6 O), In at 2.28 Å (6 O)", "C_Q_MHz": {"r²SCAN": 0.219, "LAK": 0.217, "HSE06": 0.22}, "η": {"r²SCAN": 0.06, "LAK": 0.06, "HSE06": 0.06}}, {"nucleus": "¹⁷O of atom 157", "is": "a hydroxyl's O", "neighbours_(and_how_many_O_each_metal_has)": "Zn at 2.02 Å (4 O), In at 2.22 Å (6 O), In at 2.28 Å (6 O); H at 0.989 Å", "from_the_defect_Å": 0.99, "in_the_perfect_film": "Zn at 1.99 Å (4 O), In at 2.16 Å (6 O), Ga at 2.18 Å (5 O), In at 2.23 Å (6 O)", "moved_from_there_Å": 0.2, "in_the_perfect_film_in_r²SCAN": {"C_Q_MHz": 4.97, "η": 0.48}, "C_Q_MHz": {"r²SCAN": -4.69, "LAK": -5.03, "HSE06": -4.67}, "η": {"r²SCAN": 0.76, "LAK": 0.67, "HSE06": 0.77}}, {"nucleus": "⁷¹Ga of atom 33", "is": "a metal with a share of the trapped electrons", "neighbours": "O at 1.89, 1.95 and 1.96 Å; nearest metal Ga at 2.49 Å", "from_the_defect_Å": 2.61, "in_the_perfect_film": "O at 1.87, 1.88, 1.90, 1.92 and 2.18 Å; nearest metal Ga at 2.88 Å", "moved_from_there_Å": 0.84, "s_electrons_gained_in_r²SCAN": 0.13, "in_the_perfect_film_in_r²SCAN": {"C_Q_MHz": 8.9, "η": 0.31}, "C_Q_MHz": {"r²SCAN": -26.1, "LAK": -27.2, "HSE06": -27.3}, "η": {"r²SCAN": 0.7, "LAK": 0.66, "HSE06": 0.68}}, {"nucleus": "⁷¹Ga of atom 47", "is": "a metal with a share of the trapped electrons", "neighbours": "O at 1.86, 1.87 and 1.89 Å; nearest metal Ga at 2.49 Å", "from_the_defect_Å": 5.09, "in_the_perfect_film": "O at 1.79, 1.85, 1.86 and 1.88 Å; nearest metal In at 3.02 Å", "moved_from_there_Å": 0.11, "s_electrons_gained_in_r²SCAN": 0.08, "in_the_perfect_film_in_r²SCAN": {"C_Q_MHz": -20.9, "η": 0.44}, "C_Q_MHz": {"r²SCAN": -20.7, "LAK": -21.9, "HSE06": -21.6}, "η": {"r²SCAN": 0.17, "LAK": 0.15, "HSE06": 0.16}}], "other_atoms_within_4_Å": {"columns": "the atom (and its neighbours), its distance from the defect in Å, C_Q in MHz in the perfect film in r²SCAN, the same here in r²SCAN, LAK and HSE06, and η here in r²SCAN", "rows": ["O 167 (Ga2) 1.75 -5.40 5.64 5.34 5.80 0.32", "Zn 68 (4 O) 2.28 17.3 16.2 16.5 16.4 0.42", "O 154 (In2Zn) 2.57 4.61 5.09 4.68 5.35 0.43", "In 13 (6 O) 2.66 177 -267 -265 -283 0.67", "In 2 (6 O) 2.70 238 220 219 232 0.39", "In 7 (5 O) 2.76 94 -256 -254 -271 0.99", "O 132 (Ga2Zn) 2.77 -4.20 4.97 4.70 5.08 0.51", "O 103 (InGa2Zn) 2.87 2.36 2.86 2.78 2.88 0.24", "O 149 (In3) 3.09 4.59 4.63 4.27 4.88 0.18", "Ga 24 (4 O) 3.33 23.7 16.4 16.4 17.0 0.94", "O 145 (InZn3) 3.35 -2.43 -1.89 -1.73 -2.03 0.63", "O 147 (In4) 3.53 -2.35 -1.78 -1.73 -1.79 0.72", "O 74 (InGaZn) 3.58 2.82 2.65 2.49 2.80 0.35", "O 131 (InGaZn, was InGa2) 3.70 5.72 5.57 5.12 5.79 0.35", "Zn 58 (4 O) 3.72 16.5 17.1 17.3 17.5 0.65", "O 166 (Ga2Zn) 3.78 6.20 6.13 5.79 6.29 0.51", "O 118 (In2Ga2) 3.93 3.94 3.83 3.68 3.91 0.80", "O 169 (InGa2Zn) 4.00 -2.35 -2.57 -2.39 -2.74 0.49"]}, "run_times": ["r²SCAN ground state, with core levels and field gradients, in VASP, 2 runs (171 to 172 atoms): 551 to 1,010 s each on 16 vCPUs (AMD EPYC).", "LAK ground state, with core levels and field gradients, in VASP (172 atoms): 1,092 s on 16 vCPUs (AMD EPYC).", "HSE06 ground state, with core levels and field gradients, in VASP (172 atoms): 3,942 s on 16 vCPUs (AMD EPYC)."]}